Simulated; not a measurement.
{"formula": "C8H8Cu2Mo4N4O13", "space_group": "P-1", "property": "band gap", "method": {"name": "HSE06, without phonons or spin–orbit coupling, but for the values that name the coupling", "program": "dft", "known_error": "In our tests on nine compounds of Cu with an early transition metal, HSE06 was usually too wide, by 0.3 eV on average, and in two such oxides of Ag it was within 0.25."}, "notes": ["Coordinates of k are in the reciprocal axes of the conventional cell.", "The remaining notes are on the crystal's structure and ground state.", "r²SCAN binds monovalent Cu in oxides too weakly against divalent Cu and the metal, by about 0.1 eV for each Cu atom in our test against measurement. So it makes Cu₂O unstable against CuO and Cu, though the real one is stable."], "structure": {"cell": {"a": 9.705, "b": 9.683, "c": 10.557, "alpha": 89.72, "beta": 73.56, "gamma": 72.4}, "sites": [["Cu", "2i", 0.0114, 0.2259, 0.422], ["Cu", "2i", 0.0776, 0.029, 0.6434], ["Mo", "2i", 0.096, 0.1925, 0.9433], ["Mo", "2i", 0.0968, 0.4542, 0.7159], ["Mo", "2i", 0.1865, 0.4608, 0.0199], ["Mo", "2i", 0.2085, 0.7232, 0.7965], ["C", "2i", 0.2332, 0.8149, 0.2035], ["C", "2i", 0.2594, 0.6056, 0.3685], ["C", "2i", 0.3314, 0.0996, 0.2823], ["C", "2i", 0.362, 0.6936, 0.1653], ["C", "2i", 0.3742, 0.5843, 0.2496], ["C", "2i", 0.3826, 0.908, 0.4591], ["C", "2i", 0.4772, 0.0032, 0.2574], ["C", "2i", 0.4965, 0.0962, 0.6515], ["O", "2i", 0.0018, 0.6103, 0.9161], ["O", "2i", 0.021, 0.4175, 0.3544], ["O", "2i", 0.058, 0.6119, 0.1578], ["O", "2i", 0.0928, 0.8248, 0.7017], ["O", "2i", 0.0923, 0.8301, 0.9638], ["O", "2i", 0.1367, 0.0919, 0.7945], ["O", "2i", 0.1863, 0.3097, 0.6004], ["O", "2i", 0.2157, 0.0914, 0.0233], ["O", "2i", 0.2086, 0.3314, 0.8692], ["O", "2i", 0.2485, 0.5443, 0.6969], ["O", "2i", 0.289, 0.5693, 0.926], ["O", "2i", 0.308, 0.3529, 0.0939], ["O", "2i", 0.3713, 0.7656, 0.7453], ["N", "2i", 0.1258, 0.8302, 0.3186], ["N", "2i", 0.1407, 0.7259, 0.4031], ["N", "2i", 0.2191, 0.0979, 0.3888], ["N", "2i", 0.2446, 0.0022, 0.4788], ["H", "2i", 0.2128, 0.9036, 0.1411], ["H", "2i", 0.261, 0.5251, 0.4401], ["H", "2i", 0.3013, 0.1811, 0.2159], ["H", "2i", 0.3948, 0.8358, 0.5369], ["H", "2i", 0.3863, 0.1741, 0.6622], ["H", "2i", 0.4468, 0.6862, 0.0711], ["H", "2i", 0.4351, 0.9916, 0.8308], ["H", "2i", 0.4682, 0.4847, 0.2256]], "relaxed_in": "r²SCAN+rVV10", "starting_structure": "a measured one from the Crystallography Open Database"}, "values": {"band_gap_eV": 1.86, "gap_type": "direct", "valence_top_at": "zone-boundary point k = (0.5, 0.5, 0)", "conduction_bottom_at": "zone-boundary point k = (0.5, 0.5, 0)", "least_direct_gap_eV": 1.86, "band_gap_with_spin_orbit_eV": 1.85}, "ground_state": {"method": "r²SCAN+rVV10", "program": "dft", "energy_above_hull_meV_per_atom": 213, "band_gap_eV": 0.92, "magnetic_order": "none"}, "notes_on_the_results": {"notes": ["The valence bands are as high at the zone-boundary point k = (0, 0.5, −0.5), to within 0.01 eV.", "The gap with spin–orbit coupling is HSE06's, less the 0.01 eV that the coupling takes from the gap in r²SCAN on this structure."]}, "run_times": {"this_property": ["HSE06 single point with band energies (78 atoms, 8 k-points, bands at 5 k-points): 65 s on 32 vCPUs (Intel Xeon).", "r²SCAN single point, 2 runs (78 atoms): 22 s (12 k-points) and 30 s (48 k-points) on 16 vCPUs (Intel Xeon).", "r²SCAN single point with band energies, 2 runs (78 atoms, 36 k-points): 55 s (bands at 23 k-points) and 2.1 min (bands at 125 k-points) on 16 vCPUs (Intel Xeon).", "r²SCAN+SOC single point with band energies (78 atoms, 18 k-points, with a search for the band edges over many further k-points): 98 s on 16 vCPUs (Intel Xeon).", "Together these used 2.1 vCPU-hours.", "Of these, the runs added for a study of the band edges with spin–orbit coupling (methods run: r²SCAN, r²SCAN+SOC) used 89 vCPU-minutes.", "A calculation may also rest on runs that weren't added for it."]}}